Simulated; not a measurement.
{"series": "added Cl, on bare RuAl(110)", "what_changes": "the coverage", "about": "These values are gathered from the members' own records, and the series may have further members that aren't given here. A pair of members is compared in the methods that have both. The methods disagree on it if two put it in opposite orders, each by more than any stated margin, and it's otherwise too close to tell if one is within that margin. Signs are counted likewise. A percentage is null where the mean size is within the margin. Agreement between methods doesn't show that they're right.", "quantities": [{"quantity": "the mean energy of 1/2 Cl₂(g) → Cl(surface), in eV", "methods_and_checks": ["r²SCAN+rVV10, on the lowest structures that a search on learned potentials and DFT's relaxations found. A mean or a change counts from the starting surface. RPBE and rev-vdW-DF2 are single points on the r²SCAN+rVV10 structures and lattice, and of those only rev-vdW-DF2 has dispersion. The cell keeps the untreated lattice, so a modified layer can be strained. Energies have no zero-point, thermal or spin–orbit terms, and none is a barrier. Against measurements, r²SCAN+rVV10 overbound atoms on metals by a mean 12% of their bonds (28% for halogens), where RPBE erred by 5%, and its shifts of levels were off by 38%. Both missed our marks."], "members": [{"member": "1.0 per nm², or 1/8 for each (1×1) cell of the unreconstructed face", "note": "The added atoms lie on the surface, and break none of its back bonds. Its own record lists a doubt.", "r²SCAN+rVV10": -2.48, "RPBE": -1.81, "rev-vdW-DF2": -2.27}, {"member": "4.0 per nm², or 1/2 for each (1×1) cell of the unreconstructed face", "note": "The added atoms lie on the surface, and break none of its back bonds. Its own record lists a doubt.", "r²SCAN+rVV10": -2.56, "RPBE": -1.8, "rev-vdW-DF2": -2.27}, {"member": "8.0 per nm², or 1 for each (1×1) cell of the unreconstructed face", "note": "The added atoms lie on the surface, and break none of its back bonds. Its own record lists a doubt.", "r²SCAN+rVV10": -2.49, "RPBE": -1.7, "rev-vdW-DF2": -2.19}, {"member": "12.0 per nm², or 3/2 for each (1×1) cell of the unreconstructed face", "note": "Back bonds broken in the cell: 24. Added atoms that lie beneath a neighbour: 0. Atoms other than H, N, O, S and halogens that lie over 1.2 Å from the starting places that they best match: 4 Al (up to 3.0 Å; 4 lifted by over 1.5 Å, and at most 2.0) and 4 Ru (up to 2.5 Å). With so many moved, another matching of the atoms could give far fewer broken and new bonds. New bonds among the surface's own atoms: 12 Ru–Ru. Its own record lists a doubt.", "r²SCAN+rVV10": -2.17, "RPBE": -1.49, "rev-vdW-DF2": -1.99}, {"member": "16.0 per nm², or 2 for each (1×1) cell of the unreconstructed face", "note": "Back bonds broken in the cell: 33. Added atoms that lie beneath a neighbour: 5. Atoms other than H, N, O, S and halogens that lie over 1.2 Å from the starting places that they best match: 4 Al (up to 5.6 Å; 4 lifted by over 1.5 Å, and at most 4.7) and 4 Ru (up to 2.5 Å). With so many moved, another matching of the atoms could give far fewer broken and new bonds. New bonds among the surface's own atoms: 15 Ru–Ru. Its own record lists a doubt.", "r²SCAN+rVV10": -2.01, "RPBE": -1.44, "rev-vdW-DF2": -1.83}], "agreement": {"margin": 0.03, "all methods": {"on_each_member's_sign": {"agree": 5, "disagree": 0}, "on_each_pair's_order": {"agree": 8, "disagree": 0, "too_close_to_tell": 2}}, "RPBE against r²SCAN+rVV10": {"on_each_member's_sign": {"agree": 5, "disagree": 0}, "on_each_pair's_order": {"agree": 8, "disagree": 0, "too_close_to_tell": 2}, "mean_difference": 0.694, "mean_absolute_difference_as_percent_of_the_mean_size": 29.6, "mean_absolute_difference_in_changes_between_members_as_percent_of_their_mean_size": 37.3}, "rev-vdW-DF2 against r²SCAN+rVV10": {"on_each_member's_sign": {"agree": 5, "disagree": 0}, "on_each_pair's_order": {"agree": 8, "disagree": 0, "too_close_to_tell": 2}, "mean_difference": 0.232, "mean_absolute_difference_as_percent_of_the_mean_size": 9.9, "mean_absolute_difference_in_changes_between_members_as_percent_of_their_mean_size": 24.6}}}, {"quantity": "the change of the work function, in eV", "methods_and_checks": [{"for": ["1.0 per nm², or 1/8 for each (1×1) cell of the unreconstructed face", "4.0 per nm², or 1/2 for each (1×1) cell of the unreconstructed face", "8.0 per nm², or 1 for each (1×1) cell of the unreconstructed face"], "about": "r²SCAN+rVV10, on the lowest structures that a search on learned potentials and DFT's relaxations found. A mean or a change counts from the starting surface. RPBE and rev-vdW-DF2 are single points on the r²SCAN+rVV10 structures and lattice, and of those only rev-vdW-DF2 has dispersion. The cell keeps the untreated lattice, so a modified layer can be strained. Energies have no zero-point, thermal or spin–orbit terms, and none is a barrier. Against measurements, r²SCAN+rVV10 overbound atoms on metals by a mean 12% of their bonds (28% for halogens), where RPBE erred by 5%, and its shifts of levels were off by 38%. Both missed our marks."}, {"for": ["12.0 per nm², or 3/2 for each (1×1) cell of the unreconstructed face", "16.0 per nm², or 2 for each (1×1) cell of the unreconstructed face"], "about": "r²SCAN+rVV10, on the lowest structures that a search on learned potentials and DFT's relaxations found. A mean or a change counts from the starting surface. RPBE and rev-vdW-DF2 are single points on the r²SCAN+rVV10 structures and lattice, and of those only rev-vdW-DF2 has dispersion. The cell keeps the untreated lattice, so a modified layer can be strained. Energies have no zero-point, thermal or spin–orbit terms, and none is a barrier. Against measurements, r²SCAN+rVV10 overbound atoms on metals by a mean 12% of their bonds (28% for halogens), where RPBE erred by 5%, and its shifts of levels were off by 38%. Both missed our marks. A rebuilt layer's shift of levels depends on the structure that its search ended in, which all the methods share. In 76 such layers a second search moved it by a mean 22% (0.24 eV) in r²SCAN+rVV10, and by up to 2 eV, with a change of sign. It moved 78 plain overlayers' shifts by a mean 4%, and seven of those by 0.05 to 0.5 eV."}], "members": [{"member": "1.0 per nm², or 1/8 for each (1×1) cell of the unreconstructed face", "note": "Its own record lists a doubt.", "r²SCAN+rVV10": 0.07, "RPBE": 0.07, "rev-vdW-DF2": 0.06}, {"member": "4.0 per nm², or 1/2 for each (1×1) cell of the unreconstructed face", "note": "Its own record lists a doubt.", "r²SCAN+rVV10": 0.19, "RPBE": 0.21, "rev-vdW-DF2": 0.16}, {"member": "8.0 per nm², or 1 for each (1×1) cell of the unreconstructed face", "note": "Its own record lists a doubt.", "r²SCAN+rVV10": 0.11, "RPBE": 0.13, "rev-vdW-DF2": 0.09}, {"member": "12.0 per nm², or 3/2 for each (1×1) cell of the unreconstructed face", "note": "Its own record lists a doubt.", "r²SCAN+rVV10": 0.58, "RPBE": 0.57, "rev-vdW-DF2": 0.49}, {"member": "16.0 per nm², or 2 for each (1×1) cell of the unreconstructed face", "note": "Its own record lists a doubt.", "RPBE": 1.24, "rev-vdW-DF2": 1.14}]}, {"quantity": "the energy to take off Ru(g), in eV", "methods_and_checks": ["r²SCAN+rVV10. Each value is one local removal from the lowest structure that a search found, with ligands from within 5 Å. What stays behind was only relaxed, so a value is an upper bound, and can jump by several eV between members with the atom that was within reach and how well its hole heals. All the methods share those structures, so their agreement doesn't make such a jump a trend in etching. None has been checked against a measurement. RPBE and rev-vdW-DF2 are single points on the r²SCAN+rVV10 structures and lattice, and of those only rev-vdW-DF2 has dispersion. The cell keeps the untreated lattice, so a modified layer can be strained. Energies have no zero-point, thermal or spin–orbit terms, and none is a barrier."], "members": [{"member": "1.0 per nm², or 1/8 for each (1×1) cell of the unreconstructed face", "note": "Bonds cut: 6 Al–Ru and 1 Ru–Cl. Its own record lists a doubt.", "r²SCAN+rVV10": 7.1, "RPBE": 6.4, "rev-vdW-DF2": 7.48}, {"member": "4.0 per nm², or 1/2 for each (1×1) cell of the unreconstructed face", "note": "Bonds cut: 6 Al–Ru and 1 Ru–Cl. Its own record lists a doubt.", "r²SCAN+rVV10": 7.09, "RPBE": 6.28, "rev-vdW-DF2": 7.38}, {"member": "8.0 per nm², or 1 for each (1×1) cell of the unreconstructed face", "note": "Bonds cut: 6 Al–Ru and 2 Ru–Cl. Its own record lists a doubt.", "r²SCAN+rVV10": 6.75, "RPBE": 5.83, "rev-vdW-DF2": 7.02}, {"member": "12.0 per nm², or 3/2 for each (1×1) cell of the unreconstructed face", "note": "Bonds cut: 4 Ru–Ru and 2 Ru–Cl. With the rest in its lowest known form it would be 6.69 eV in r²SCAN+rVV10. Its own record lists a doubt.", "r²SCAN+rVV10": 8.11, "RPBE": 6.85, "rev-vdW-DF2": 8.52}, {"member": "16.0 per nm², or 2 for each (1×1) cell of the unreconstructed face", "note": "Bonds cut: 4 Ru–Ru, 1 Al–Ru and 1 Ru–Cl. Its own record lists a doubt.", "RPBE": 6.53, "rev-vdW-DF2": 7.86}]}, {"quantity": "the energy to take off AlCl₃(g), in eV", "methods_and_checks": ["r²SCAN+rVV10. Each value is one local removal from the lowest structure that a search found, with ligands from within 5 Å. What stays behind was only relaxed, so a value is an upper bound, and can jump by several eV between members with the atom that was within reach and how well its hole heals. All the methods share those structures, so their agreement doesn't make such a jump a trend in etching. None has been checked against a measurement. RPBE and rev-vdW-DF2 are single points on the r²SCAN+rVV10 structures and lattice, and of those only rev-vdW-DF2 has dispersion. The cell keeps the untreated lattice, so a modified layer can be strained. Energies have no zero-point, thermal or spin–orbit terms, and none is a barrier."], "members": [{"member": "4.0 per nm², or 1/2 for each (1×1) cell of the unreconstructed face", "note": "Bonds cut: 6 Ru–Cl, 3 Al–Cl and 6 Al–Ru. It had none of its 3 ligands, and took 3 from other atoms. Its own record lists a doubt.", "r²SCAN+rVV10": 4.82, "RPBE": 2.84, "rev-vdW-DF2": 4.52}, {"member": "8.0 per nm², or 1 for each (1×1) cell of the unreconstructed face", "note": "Bonds cut: 6 Al–Ru, 6 Ru–Cl and 2 Al–Cl. It had 1 of its 3 ligands, and took 2 from other atoms. Its own record lists a doubt.", "r²SCAN+rVV10": 4.43, "RPBE": 1.91, "rev-vdW-DF2": 3.72}, {"member": "12.0 per nm², or 3/2 for each (1×1) cell of the unreconstructed face", "note": "Bonds cut: 2 Al–Cl, 2 Al–Ru and 1 Ru–Cl. It had 3 of its 3 ligands already. With the rest in its lowest known form it would be 1.38 eV in r²SCAN+rVV10. Its own record lists a doubt.", "r²SCAN+rVV10": 1.62, "RPBE": -0.56, "rev-vdW-DF2": 1.39}, {"member": "16.0 per nm², or 2 for each (1×1) cell of the unreconstructed face", "note": "Bonds cut: 2 Al–Cl. It had 3 of its 3 ligands already. Its own record lists a doubt.", "RPBE": -0.42, "rev-vdW-DF2": 0.76}]}, {"quantity": "the energy to take off RuCl₄(g), in eV", "methods_and_checks": ["r²SCAN+rVV10. Each value is one local removal from the lowest structure that a search found, with ligands from within 5 Å. What stays behind was only relaxed, so a value is an upper bound, and can jump by several eV between members with the atom that was within reach and how well its hole heals. All the methods share those structures, so their agreement doesn't make such a jump a trend in etching. None has been checked against a measurement. RPBE and rev-vdW-DF2 are single points on the r²SCAN+rVV10 structures and lattice, and of those only rev-vdW-DF2 has dispersion. The cell keeps the untreated lattice, so a modified layer can be strained. Energies have no zero-point, thermal or spin–orbit terms, and none is a barrier."], "members": [{"member": "8.0 per nm², or 1 for each (1×1) cell of the unreconstructed face", "note": "Bonds cut: 6 Al–Ru, 6 Ru–Cl and 4 Al–Cl. It had 2 of its 4 ligands, and took 2 from other atoms. With the rest in its lowest known form it would be 8.09 eV in r²SCAN+rVV10, by a run with a doubt. Its own record lists a doubt.", "r²SCAN+rVV10": 8.49, "RPBE": 5.16, "rev-vdW-DF2": 7.47}, {"member": "12.0 per nm², or 3/2 for each (1×1) cell of the unreconstructed face", "note": "Bonds cut: 4 Ru–Ru, 4 Al–Cl and 2 Ru–Cl. It had 2 of its 4 ligands, and took 2 from other atoms. With the rest in its lowest known form it would be 4.21 eV in r²SCAN+rVV10, by a run with a doubt. Its own record lists a doubt.", "r²SCAN+rVV10": 7.4, "RPBE": 3.89, "rev-vdW-DF2": 7.12}, {"member": "16.0 per nm², or 2 for each (1×1) cell of the unreconstructed face", "note": "Bonds cut: 4 Ru–Ru, 3 Ru–Cl and 5 Al–Cl. It had 2 of its 4 ligands, but by the net change it left 2 of those behind, and took 4 from other atoms. With the rest in its lowest known form it would be 4.22 eV in r²SCAN+rVV10. Its own record lists a doubt.", "RPBE": 4.04, "rev-vdW-DF2": 6.14}]}]}